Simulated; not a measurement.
{"formula": "Rh6InGa5", "space_group": "Cmmm", "property": "orbital make-up of the electronic states", "method": {"name": "r²SCAN, with Löwdin's projections of the states", "program": "our DFT code", "known_error": "In our tests on 61 crystals, our DFT code and VASP agreed within 0.05 eV on a centre and 1 point on a share nine times in ten, but another choice of orbitals often changes a share by 10 to 60% of itself, and typically moves a centre by 0.1 eV, or by 0.3 for an early metal's d and 0.7 for a metal's p."}, "notes": ["Our DFT code projects the states on free atoms' orbitals, made orthogonal by Löwdin's method, and our own script averages over energy, so counts and shares are approximate.", "A shell's centre is the mean energy of the middle 80% of its filled states, over all its element's atoms, and its marks are the means around their 10% and 90% points. Its count includes its share of the bonds, so a formally empty shell has one too.", "Energies are from the Fermi level, and states are counted down to −12 eV, or −17 for In 5s, In 5p, Ga 4s and Ga 4p. A shell may have gaps between its marks, so its centre is a mean and needn't be a level. Weight in a distant band can pull a mark far out, and the centre too.", "Densities of states are of both spins, and are converged to about 5%, except beside narrow peaks and in dips. Those at the Fermi level are averaged over about 0.1 eV, so beside a steep edge they take in its tail.", "The rest of the states lies in shells that aren't named, such as most elements' outer s, or in no orbital, as between the atoms. Most metals' empty p shells aren't projected on, so their neighbours' counts and shares take in part of that weight.", "These states are calculated without spin–orbit coupling, which would split In 5p."], "values": {"filled_shells": {"Rh 4d": {"electrons_per_atom": 8.4, "centre_eV": -3.17, "lower_mark_eV": -5.6, "upper_mark_eV": -1.6}, "In 5s": {"electrons_per_atom": 0.9, "centre_eV": -7.73, "lower_mark_eV": -10.1, "upper_mark_eV": -4.6}, "In 5p": {"electrons_per_atom": 2.0, "centre_eV": -5.0, "lower_mark_eV": -9.1, "upper_mark_eV": -1.9}, "Ga 4s": {"electrons_per_atom": 1.0, "centre_eV": -8.21, "lower_mark_eV": -10.3, "upper_mark_eV": -5.1}, "Ga 4p": {"electrons_per_atom": 2.0, "centre_eV": -4.84, "lower_mark_eV": -8.7, "upper_mark_eV": -1.8}}, "states_at_the_fermi_level_per_eV_per_atom": 0.37, "mean_states_per_eV_per_atom_in_ranges_from_the_fermi_level": {"−1.5 to 0 eV": 0.25, "−0.3 to 0 eV": 0.25, "0 to 0.3 eV": 0.69, "0 to 1.5 eV": 0.46}, "shares_at_the_fermi_level_percent": {"Rh 4d": 66, "Ga 4p": 20, "Ga 4s": 5, "In 5p": 4, "In 5s": 1, "the rest": 5}, "states_at_the_fermi_level_per_eV_per_atom_of_its_element": {"Rh 4d": 0.48, "In 5s": 0.036, "In 5p": 0.16, "Ga 4s": 0.047, "Ga 4p": 0.18}}, "structure": {"cell": {"a": 4.299, "b": 12.904, "c": 6.077}, "sites": [["Rh", "4k", 0, 0, 0.2616], ["Rh", "8n", 0, 0.3287, 0.2544], ["In", "2b", 0.5, 0, 0], ["Ga", "2c", 0.5, 0, 0.5], ["Ga", "4i", 0, 0.1669, 0], ["Ga", "4j", 0, 0.166, 0.5]], "relaxed_in": "r²SCAN", "starting_structure": "a calculated one from the Alexandria database"}, "ground_state": {"method": "r²SCAN", "program": "our DFT code", "energy_above_hull_meV_per_atom": 34, "magnetic_order": "none"}, "notes_on_the_results": {"notes": ["Within 1.5 eV of the Fermi level the density of states, per eV and atom and averaged over about 0.1 eV, is highest (0.82) at +0.20 eV. It stays above half of that from +0.03 to +0.72 eV. Within 1.5 eV of the Fermi level it is lowest (0.17) at −0.45 eV."]}, "run_times": {"this_property": ["Our DFT code, r²SCAN single point with density of states (12 atoms, 486 k-points, 2,816-point k-mesh for the density of states): 47 s on 16 vCPUs (AMD EPYC)."]}}